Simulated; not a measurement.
{"formula": "MgTa2N4", "space_group": "Cmcm", "property": "surface energy and band edges", "of": {"face": "(1 0 0)", "termination": "0.5 N (out of MgTa2N4), with MgTa2N3.5 (out of MgTa2N4) at 1.51 Å and MgTa2N4 at 3.02 Å beneath it as cut"}, "method": {"name": "r²SCAN on a slab, with HSE06 for the band edges that are marked so", "program": "dft", "known_error": "In our tests on ten faces, ionisation energies were on average 0.4 eV off in HSE06 and 0.8 in r²SCAN, and up to 1.1 and 1.7 too low (MgO), and seven faces' affinities 0.3 and 0.4 eV off on average, and up to 0.9 and 1.2; the surface energy is untested."}, "notes": ["The band edges are the crystal's own, and leave out the face's states in the gap.", "The cut isn't flat, but goes round some atoms.", "The slab is bare and stoichiometric. A learned potential (PET-OMat) chose its cut and starting positions, from which r²SCAN relaxed it, with its middle held. A reconstruction may have been missed.", "The values leave out spin–orbit coupling."], "caution": "Some of these results are doubtful; see the notes after them.", "structure": {"cell": {"a": 3.017, "b": 9.892, "c": 10.418}, "sites": [["Mg", "4c", 0, 0.1127, 0.25], ["Ta", "8f", 0, 0.3682, 0.0811], ["N", "4a", 0, 0, 0], ["N", "4c", 0, 0.4583, 0.25], ["N", "8f", 0, 0.2631, 0.6142]], "relaxed_in": "r²SCAN", "starting_structure": "a calculated one from the Alexandria database", "slab": {"atoms": 154, "thickness_A": 16.6, "surface_cell": {"a": 9.89, "b": 10.42, "gamma": 90.0}}}, "values": {"surface_energy_J_per_m2": 2.16, "ionisation_energy_eV": 6.24, "electron_affinity_eV": 5.46, "ionisation_energy_hse06_eV": 6.68, "electron_affinity_hse06_eV": 5.39, "gap_at_face_eV": 0.66, "filled_surface_states_above_valence_top_eV": 0.12, "tensile_surface_stress_averaged_over_directions_N_per_m": -0.2, "outer_atoms_move_out_from_slab_middle_A": {"N": -0.18}}, "ground_state": {"method": "r²SCAN", "program": "dft", "energy_above_hull_meV_per_atom": 89, "magnetic_order": "none"}, "notes_on_the_results": {"notes": ["Relaxing forms new Mg–N bonds of 2.11 Å in place of severed ones.", "It moves N atoms by up to 1.6 Å, so the values are of a face that has rearranged, and may no longer end as it was cut.", "The surface stress isn't converged with thickness: a thinner slab gives -0.6 N/m.", "The cut breaks 15.5 Ta–N (2.02 to 2.17 Å) and 11.6 Mg–N (2.15 to 2.41 Å) bonds per nm², besides 3.9 Mg–N (2.83 Å) contacts, for the two new faces together.", "The remaining notes are on the crystal's structure and ground state.", "At its size, the gap in r²SCAN is typically 20 to 40% too narrow, by our tests, and can be under half the real one."]}, "run_times": {"this_property": ["The learned potential PET-OMat, first guess at the structure, which DFT may not use (14 atoms): 8 s on 4 vCPUs (AMD EPYC).", "The learned potential PET-OMat, screening and relaxations of candidate slabs, 3 runs (at most 128 atoms): from 78 s (1 face) to 11 min (13 faces) on 16 vCPUs (AMD EPYC), summing to 15 min.", "r²SCAN relaxation in a fixed cell (70 atoms, 12 k-points, cell with vacuum, 8 steps): 4 s on one H100 GPU.", "r²SCAN relaxation in a fixed cell (56 atoms, 24 k-points, cell with vacuum, 7 steps): 3.0 min on 16 vCPUs (Intel Xeon).", "r²SCAN single point (70 atoms, 15 k-points, cell with vacuum): 3 s on one H100 GPU.", "r²SCAN single point, 2 runs (14 atoms): 30 s (240 k-points) and 52 s (1,386 k-points) on 4 vCPUs (Intel Xeon).", "r²SCAN single point, 2 runs: 13 s (28 atoms, 120 k-points) and 31 s (56 atoms, 30 k-points, cell with vacuum) on 16 vCPUs.", "r²SCAN relaxation in a fixed cell, 4 runs (cell with vacuum): from 75 s (98 atoms, 9 k-points, 7 steps) to 2.3 min (154 atoms, 9 k-points, 8 steps) on 16 vCPUs (AMD EPYC), summing to 6.6 min.", "r²SCAN single point, 10 runs: from 9 s (14 atoms, 207 k-points) to 2.4 min (42 atoms, 198 k-points, cell with vacuum) on 16 vCPUs (AMD EPYC), summing to 8.1 min.", "r²SCAN single point (14 atoms, 240 k-points): 22 s on 4 vCPUs (AMD EPYC).", "r²SCAN single point with band energies, 3 runs (cell with vacuum): from 80 s (112 atoms, 15 k-points, bands at 14 k-points) to 2.3 min (154 atoms, 9 k-points, bands at 12 k-points) on 16 vCPUs (AMD EPYC), summing to 5.3 min.", "r²SCAN single point with band energies, 2 runs (14 atoms, bands at 1 k-point): 10 s (96 k-points) and 13 s (180 k-points) on 4 vCPUs (AMD EPYC).", "HSE06 single point with band energies (14 atoms, 96 k-points, bands at 2 k-points): 29 s on 16 vCPUs (AMD EPYC).", "HSE06 single point, 3 runs (cell with vacuum): from 2.7 min (70 atoms, 6 k-points) to 4.6 min (98 atoms, 4 k-points) on 16 vCPUs (AMD EPYC), summing to 10 min.", "Together these used 13 vCPU-hours and 8 s of an H100.", "These runs were for 4 cuts of its faces together."]}}